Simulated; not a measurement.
{"formula": "BaNd2Sc2O7", "space_group": "P4_2/mnm", "property": "refractive index and optical absorption", "method": {"name": "r²SCAN by independent particles, moved to HSE06's gap, without excitons, local fields, phonons or spin–orbit coupling", "program": "our DFT code", "known_error": "We have no test with 4f electrons held in the core, and in our tests on 54 other crystals with direct gaps over 1.2 eV, it missed the refractive index measured below the gap by 3% on average."}, "notes": ["The 4f electrons of Nd are held in the core, so every transition from or to them is missing, and the real crystal can absorb light below these onsets.", "The remaining notes are on the crystal's structure and ground state.", "Nd is calculated as trivalent, with its 4f electrons held in the core, so their moment and levels are left out. Its PAW file is pslibrary's, regenerated with an added f projector that was set by agreement with VASP.", "The gap in r²SCAN is usually too narrow, but the 4f levels that are left out, above all Pr's and Tb's, can really lie inside a wide gap, and make the real one narrower still."], "values": {"refractive_index_at_long_wavelengths": 2.01, "electronic_permittivity": 4.05, "refractive_index_at_589_nm": 2.05, "refractive_index_at_589_nm_by_polarisation": {"across c": 2.04, "along c": 2.06}, "birefringence_at_long_wavelengths": 0.012, "birefringence_at_589_nm": 0.012, "abbe_number": 40, "onset_of_direct_absorption_at_1_per_μm_eV": 5.83, "onset_above_band_gap_eV": 0.67, "onset_of_direct_absorption_at_10_per_μm_eV": 6.18, "direct_absorption_at_589_nm_per_μm": 0, "efficiency_of_an_ideal_solar_cell_0.5_μm_thick_by_direct_absorption_percent": 0.0}, "structure": {"cell": {"a": 5.803, "c": 20.348}, "sites": [["Ba", "4f", 0.2401, 0.2401, 0], ["Nd", "8j", 0.2256, 0.2256, 0.184], ["Sc", "8j", 0.2428, 0.2428, 0.3986], ["O", "4e", 0, 0, 0.0941], ["O", "4e", 0, 0, 0.3715], ["O", "4g", 0.2842, 0.7158, 0], ["O", "8h", 0, 0.5, 0.1131], ["O", "8j", 0.3123, 0.3123, 0.2908]], "relaxed_in": "r²SCAN", "starting_structure": "a calculated one from the Materials Project"}, "ground_state": {"method": "r²SCAN", "program": "our DFT code", "energy_above_hull_meV_per_atom": 0, "magnetic_order_without_4f_moments": "none"}, "notes_on_the_results": {"notes": ["Every transition is moved up by 1.08 eV, which makes the least direct gap 5.28 eV, as in HSE06. The band gap in HSE06 is 5.16 eV, and without phonons nothing is absorbed between the two.", "The transition across r²SCAN's least direct gap, at Γ, is weak: its Kane energy 2|p|²/m is 0.32 eV, as a mean over polarisations (0.48 across c and 0.00 along c). That is summed over the 3 transitions within about 0.03 eV of the lowest. The first transition at that point whose mean Kane energy is 1 eV or more lies 0.64 eV higher.", "Direct absorption that is under 1 per μm, but can still matter in a thick piece, begins at the least direct gap of 5.28 eV.", "Some polarisation reaches 1 per μm at 5.37 eV, and at 5.99 eV all of them do, a spread of 0.62 eV. By axis, it is first reached at 5.37 eV across c and 5.99 eV along c. In between, the strongest absorption falls back to 1.0 per μm, at 5.61 eV.", "Up to 12 eV, the mean ε₂, smoothed by 0.1 eV, has peaks of 5.9 at 7.6 eV and 7.2 at 9.1 eV.", "The onsets share the error of HSE06's gap. In our tests on crystals other than halides to which it gave 4 to 6 eV, HSE06 missed 14 measured band gaps by 0.4 eV on average, nearly always too narrow, and 28 edges of absorption by as much, either way."]}, "run_times": {"this_property": ["Our DFT code, HSE06 single point with band energies (48 atoms, 16 k-points, bands at 4 k-points): 5.0 min on 32 vCPUs (AMD EPYC).", "Our DFT code, r²SCAN single point with independent-particle optics (48 atoms, 32 k-points, 16-point k-mesh for the optics, 437 bands, k·p interpolation between the k-points): 3.5 min on 4 vCPUs (AMD EPYC).", "Our DFT code, r²SCAN single point with independent-particle optics (48 atoms, 32 k-points, 1 k-point for the optics, 183 empty bands): 45 s on 16 vCPUs (AMD EPYC).", "Together these used 3.1 vCPU-hours."]}}